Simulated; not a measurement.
{"formula": "La3AlC", "space_group": "Pm-3m", "property": "electron–phonon coupling and superconductivity", "method": {"name": "An attempt at harmonic phonons and their coupling to the electrons by linear response in r²SCAN, without spin–orbit coupling", "program": "dft", "known_error": "In our tests, several metals that have been made had an imaginary phonon in PBEsol, and of the 48 that didn't, three had one in r²SCAN."}, "values": {"electron_phonon_coupling_lambda": null, "superconducting_temperature_K": null}, "structure": {"cell": {"a": 5.219}, "sites": [["La", "3c", 0, 0.5, 0.5], ["Al", "1a", 0, 0, 0], ["C", "1b", 0.5, 0.5, 0.5]], "relaxed_in": "r²SCAN", "starting_structure": "a calculated one from the Materials Project"}, "ground_state": {"method": "r²SCAN", "program": "dft", "energy_above_hull_meV_per_atom": 37, "magnetic_order": "none"}, "notes_on_the_results": {"notes": ["No value is given. In r²SCAN it has an imaginary harmonic phonon, of 27.4i meV at Γ. The crystal may distort, or be held by its atoms' own motion, or the functional may be wrong. Over the three modes of that frequency, C has 100% of the atoms' mean square displacement. Of the mean square motion between C and its nearest neighbours (La), 35% is along the bonds and the rest across them."]}, "run_times": {"this_property": ["r²SCAN single point, 2 runs (5 atoms): 7 s (54 k-points) and 12 s (686 k-points) on 4 vCPUs (Intel Xeon).", "r²SCAN relaxation (5 atoms, 256 k-points, 2 steps): 10 s on 4 vCPUs (Intel Xeon).", "r²SCAN DFPT electron–phonon coupling with its ground state, Boltzmann resistivity and Eliashberg equations, stopped early after an imaginary phonon (5 atoms, 6×6×6 k-mesh, 3×3×3 q-mesh): 70 s on 16 vCPUs (Intel Xeon).", "Together these used 21 vCPU-minutes."]}}